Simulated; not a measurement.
{"formula": "PuGa2", "space_group": "P6/mmm", "property": "plasma frequency and Fermi velocity", "method": {"name": "r²SCAN", "program": "The DFT code and BoltzTraP2 26.3.1", "known_error": "In our tests on 28 metals, its plasma frequencies missed the measured ones by 13% in the median and were mostly too high, most of all in the magnets Fe and FeSn, at 1.7 and 2.6 times the measured."}, "notes": ["BoltzTraP2 interpolated the bands from 270 irreducible k-points. The sums over the Fermi surface are at 300 K, without spin–orbit coupling. The plasma frequency is Drude's, unscreened. All electrons are taken to have one mean free path λ, which isn't calculated. Correlations that make electrons heavier are left out.", "In reality an actinide's 5f bands are much changed by spin–orbit coupling and by correlation, which are left out, so these figures are only a rough guide wherever those bands reach the Fermi level.", "These are the figures of the magnetic order that is given, and can change much with that order.", "The remaining notes are on the crystal's structure and ground state.", "A partly filled 5f shell has several states in r²SCAN, and a calculation can end in one that is up to 0.1 eV per atom above the lowest, with another gap and another ranking of the magnetic orders. In our tests, r²SCAN's volumes for metals with moments on plutonium ran from 6% too small to 10% too large.", "The ground state's moments on plutonium are the spins alone, without the orbital moments that spin–orbit coupling brings. The real moments on plutonium, and their order, may be quite different, and in many such metals they vanish.", "DFT can miss strong correlation in the 5f bands of plutonium, so the real states at the Fermi level may be quite different.", "r²SCAN can give a metal moments that are too large, or that the real one lacks, and can choose the wrong order."], "caution": "The crystal's structure or ground state is in some doubt; see the notes after the results.", "values": {"plasma_frequency_eV": 4.29, "rms_fermi_velocity_1e5_m_per_s": 4.48, "resistivity_times_mean_free_path_1e-16_ohm_m2": 17.4, "lowest_plasma_frequency_eV": 3.73, "highest_plasma_frequency_eV": 5.24, "resistivity_times_mean_free_path_along_best_axis_1e-16_ohm_m2": 11.6, "resistivity_times_mean_free_path_along_worst_axis_1e-16_ohm_m2": 23.3, "spin_polarisation_of_current_percent": -88}, "structure": {"cell": {"a": 4.521, "c": 3.441}, "sites": [["Pu", "1a", 0, 0, 0], ["Ga", "2d", "1/3", "2/3", 0.5]], "relaxed_in": "r²SCAN", "starting_structure": "a calculated one from the Materials Project"}, "ground_state": {"method": "r²SCAN", "program": "dft", "energy_above_hull_meV_per_atom": 0, "magnetic_order": "ferromagnetic", "kind_of_order_is_decided_in_this_method": false}, "notes_on_the_results": {"notes": ["The plasma frequency is 3.73 eV in the ab plane and 5.24 along c, with a root mean square of 4.29.", "The resistivity times λ is 23.3 × 10⁻¹⁶ Ω m² in the ab plane and 11.6 along c, with a harmonic mean of 17.4.", "The mean plasma frequency is 1.04 eV for the majority spin and 4.16 eV for the minority spin, which add in squares. In these sums the two spins have 0.46 and 0.25 states per eV and atom, with root-mean-square velocities of 1.34 and 7.38 × 10⁵ m/s. With one relaxation time, the current's spin polarisation is 88%, in favour of the minority spin.", "The remaining notes are on the crystal's structure and ground state.", "The magnetic order is undecided, since the lowest states are too close to rank with confidence.", "Spin–orbit coupling takes the ground state's density of states at the Fermi level from 0.75 to 0.94 per eV per atom. So large a change may come from a sharp peak, and is then unreliable."]}, "run_times": {"this_property": ["r²SCAN single point with band energies, 2 runs (3 atoms, 4,864 k-points, spin-polarised): 65 s (bands at 270 k-points) and 70 s (bands at 112 k-points) on 4 vCPUs (AMD EPYC).", "r²SCAN single point with band energies (3 atoms, 4,864 k-points, bands at 320 k-points, spin-polarised): 20 s on 16 vCPUs (AMD EPYC).", "BoltzTraP2, band interpolation and Boltzmann transport, 2 runs (3 atoms): 18 s (8 bands, 112 irreducible k-points) and 21 s (9 bands, 270 irreducible k-points) on 4 vCPUs (AMD EPYC).", "Together these used 17 vCPU-minutes."]}}